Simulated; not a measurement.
{"material": "amorphous B₂₇N₂₇H₂₄Si₂₂ at 2.616 g/cm³", "family": "covalent amorphous films", "design": {"base": "Si", "second": "B", "second_percent": 27, "third": "N", "third_percent": 27, "fourth": "H", "fourth_percent": 24, "packing": 101}, "nominal_atomic_percent": {"B": 27.0, "H": 24.0, "N": 27.0, "Si": 22.0}, "method": "One cell of this glass, which learned potentials quenched from the melt and DFT then relaxed. One cell's values scatter about the glass's. Springs hindered gas molecules from forming while it was hot, and where there is Si they also hinder any O from bonding to C or H. The density is an input. So fast a quench leaves far more dangling bonds than a real film has, and the composition may really crystallise or unmix. VASP then calculated the cells in r²SCAN+rVV10 at one k-point, without spin. A cell counts as relaxed if no force is over 0.15 eV/Å. A learned potential proposes how the ions follow a strain or a field, and directions in which it slides are pinned. That can leave one cell's modulus a fifth too high. The moduli are Voigt's averages, an upper bound. Neighbours are counted within 0.4 Å of the sum of their covalent radii but not across four-membered rings, and their means are over the atoms other than hydrogen. The mean bond length averages each kind of bond's median, and leaves out bonds to hydrogen. The formation energy is from the elements' crystals and molecules, whose runs had their own cutoff and k-meshes, with no correction. The electrons' responses are plain r²SCAN's. The spectrum is of independent electrons on a finer mesh, with the empty bands raised by HSE06's shift. The index is at 633 nm, from ε∞ in a finite field, with that spectrum's dispersion. A defect's absorption can pull a cell's index below √ε∞.", "check_against_measurements": {"summary": "Against measurements on deposited films, at their measured densities, this method's mean error, and its root-mean-square error in a change, were: Young's modulus 15% high and 31% (9 cases, and 4 with no value); index 31% high and 76% (10 cases, and 7 with no value); dielectric constant κ 4% low and 23% (13 cases, and 1 with no value). Over amorphous materials of all sorts, they were 1% high and 2% for 50 bond lengths, and 1% high and 13% for 53 coordination numbers. The index did no better than predicting no change. No formation energy or thermal conductivity was compared.", "properties": {"Young's modulus": {"bar": "missed, with an error in a change of 31%, against a bar of 22% and 143% for predicting no change", "least_change_taken_as_resolved": "37%"}, "dielectric constant κ": {"bar": "missed, with an error in a change of 23%, against a bar of 15% and 40% for predicting no change", "least_change_taken_as_resolved": "27%"}, "mean bond length": {"bar": "missed, with an error in a change of 2.7% among films, against a bar of 2% and 22% for predicting no change", "least_change_taken_as_resolved": "4%"}, "mean coordination number": {"bar": "missed, with an error in a change of 13% (15% among films), against a bar of 10% and 69% for predicting no change", "least_change_taken_as_resolved": "17%"}}, "failed": {"refractive index": "an error in a change of 76%, against a bar of 3.5% and 18% for predicting no change"}}, "atoms_in_the_cell": {"B": 32, "H": 28, "N": 32, "Si": 26}, "density_g_per_cm3": 2.616, "youngs_modulus_gpa": 225.908, "mean_coordination": 3.944, "mean_bond_length_angstrom": 1.73, "formation_energy_ev_per_atom": -0.432, "pressure_gpa": 11.67, "static_dielectric_constant": 9.013, "refractive_index": 2.609, "bulk_modulus_gpa": 160.467, "shear_modulus_gpa": 89.266, "electronic_dielectric_constant": 5.667, "hse06_gap_between_levels_at_gamma_ev": 1.852, "failures": [], "structure_from_the_learned_potential": {"cubic_cell_side_angstrom": 9.951, "positions_angstrom": {"B": [[7.938, 7.915, 4.189], [8.984, 1.685, 9.626], [1.968, 5.765, 8.621], [1.993, 9.902, 6.121], [4.844, 4.872, 1.337], [2.793, 0.967, 4.972], [9.725, 3.382, 5.545], [3.209, 5.427, 1.547], [7.599, 8.388, 0.736], [5.834, 5.734, 2.51], [2.671, 4.998, 3.089], [5.558, 3.342, 6.864], [3.563, 5.76, 4.341], [5.38, 4.077, 2.823], [3.998, 4.087, 3.935], [8.737, 1.717, 7.172], [8.793, 5.681, 6.636], [5.691, 9.759, 5.866], [6.5, 3.664, 9.603], [3.385, 0.494, 3.436], [5.257, 5.286, 4.124], [7.262, 9.581, 6.409], [4.75, 6.735, 3.405], [1.147, 2.457, 2.414], [3.755, 3.952, 2.245], [4.517, 6.575, 1.695], [8.178, 1.039, 0.983], [3.506, 7.599, 9.0], [5.906, 7.807, 8.964], [7.205, 5.929, 0.052], [1.401, 7.514, 0.297], [3.168, 6.615, 2.791]], "H": [[3.379, 2.94, 1.613], [1.323, 2.964, 1.354], [6.657, 8.039, 1.652], [6.599, 2.524, 9.907], [5.308, 2.204, 7.13], [6.669, 3.729, 8.401], [1.47, 8.252, 4.221], [5.107, 0.723, 8.608], [0.883, 1.492, 7.956], [3.821, 3.212, 4.695], [7.527, 6.152, 6.355], [2.442, 7.524, 2.729], [2.038, 2.595, 3.19], [5.318, 7.779, 3.74], [5.504, 0.827, 5.256], [7.054, 1.035, 0.523], [2.334, 9.065, 7.953], [5.133, 7.065, 6.065], [4.712, 7.505, 0.996], [2.414, 5.291, 0.707], [6.962, 6.041, 2.426], [1.773, 1.624, 4.954], [8.754, 4.697, 5.971], [3.66, 1.342, 5.695], [3.403, 6.421, 6.361], [2.63, 2.907, 6.199], [7.953, 5.013, 4.224], [7.194, 6.979, 4.416]], "N": [[0.025, 6.54, 6.149], [8.635, 1.039, 8.405], [9.538, 2.884, 6.925], [8.277, 8.62, 5.539], [7.408, 4.597, 0.397], [8.849, 5.352, 8.093], [9.566, 4.91, 2.162], [6.658, 3.609, 6.011], [9.52, 3.069, 9.676], [8.899, 2.833, 4.539], [3.341, 6.206, 8.673], [8.002, 1.058, 6.059], [8.252, 6.918, 0.532], [9.257, 0.385, 3.616], [2.728, 9.856, 7.422], [1.558, 4.681, 7.68], [8.114, 2.341, 2.014], [0.806, 4.214, 4.993], [9.141, 8.192, 8.189], [9.14, 7.622, 3.331], [5.017, 4.178, 9.941], [0.975, 6.426, 9.369], [6.138, 6.386, 9.097], [4.577, 4.373, 7.251], [3.01, 2.642, 8.755], [2.525, 8.264, 9.784], [4.659, 8.268, 8.418], [0.587, 7.725, 1.4], [8.334, 9.492, 1.52], [2.846, 6.062, 5.601], [0.574, 9.541, 6.181], [6.838, 8.804, 9.492]], "Si": [[4.11, 2.667, 0.104], [7.037, 9.137, 2.812], [2.771, 8.91, 4.413], [8.712, 3.805, 1.113], [4.83, 5.329, 8.629], [9.634, 8.11, 6.561], [1.807, 0.522, 2.289], [9.296, 6.729, 9.002], [9.376, 6.611, 1.993], [9.828, 3.946, 8.225], [0.914, 4.274, 3.243], [6.478, 2.418, 2.921], [9.216, 0.102, 5.212], [4.739, 8.235, 5.256], [2.109, 1.186, 8.616], [9.895, 9.039, 2.448], [6.875, 5.155, 5.199], [3.006, 3.639, 7.371], [4.541, 9.689, 7.452], [5.197, 0.551, 2.642], [2.754, 9.899, 0.389], [7.889, 9.412, 8.263], [1.33, 5.481, 5.977], [9.401, 2.002, 3.161], [4.944, 0.6, 0.364], [7.316, 2.359, 5.038]]}}, "structure_relaxed_by_dft": {"cubic_cell_side_angstrom": 9.951, "positions_angstrom": {"B": [[7.926, 7.922, 4.201], [9.028, 1.687, 9.66], [2.024, 5.789, 8.639], [1.948, 9.902, 6.154], [4.859, 4.812, 1.375], [2.751, 0.87, 4.977], [9.731, 3.356, 5.559], [3.219, 5.366, 1.584], [7.617, 8.387, 0.763], [5.854, 5.71, 2.548], [2.686, 4.957, 3.142], [5.388, 3.385, 6.572], [3.571, 5.759, 4.38], [5.396, 4.061, 2.88], [4.02, 4.092, 3.999], [8.739, 1.728, 7.208], [8.769, 5.727, 6.67], [5.698, 9.707, 5.785], [6.516, 3.773, 9.492], [3.33, 0.412, 3.449], [5.289, 5.289, 4.17], [7.237, 9.574, 6.427], [4.754, 6.732, 3.428], [1.122, 2.454, 2.409], [3.763, 3.901, 2.316], [4.528, 6.532, 1.715], [8.169, 1.065, 0.99], [3.564, 7.612, 9.013], [5.933, 7.829, 8.969], [7.217, 5.947, 0.092], [1.457, 7.541, 0.328], [3.169, 6.573, 2.811]], "H": [[3.413, 2.864, 1.791], [1.354, 2.955, 1.354], [6.66, 8.013, 1.684], [6.713, 2.605, 9.406], [4.956, 2.285, 6.45], [6.587, 4.221, 8.357], [1.493, 8.142, 4.358], [4.922, 1.038, 8.027], [0.914, 1.505, 7.909], [3.832, 3.2, 4.751], [7.554, 6.275, 6.409], [2.415, 7.462, 2.735], [1.992, 2.518, 3.225], [5.344, 7.787, 3.681], [5.481, 0.78, 5.197], [7.07, 1.094, 0.465], [2.348, 8.987, 7.974], [5.128, 7.011, 6.101], [4.722, 7.472, 1.029], [2.426, 5.219, 0.734], [6.978, 6.058, 2.479], [1.728, 1.536, 4.921], [8.71, 4.744, 6.005], [3.601, 1.281, 5.704], [3.412, 6.358, 6.426], [2.567, 2.887, 6.197], [7.998, 4.997, 4.196], [7.193, 6.966, 4.442]], "N": [[0.029, 6.546, 6.163], [8.689, 1.035, 8.43], [9.529, 2.903, 6.948], [8.254, 8.611, 5.571], [7.406, 4.601, 0.413], [8.879, 5.383, 8.117], [9.578, 4.918, 2.176], [6.676, 3.648, 6.04], [9.552, 3.081, 9.706], [8.88, 2.837, 4.561], [3.407, 6.204, 8.689], [7.977, 1.073, 6.104], [8.276, 6.925, 0.566], [9.235, 0.395, 3.643], [2.702, 9.792, 7.433], [1.568, 4.693, 7.703], [8.071, 2.343, 2.026], [0.788, 4.215, 5.019], [9.162, 8.205, 8.206], [9.137, 7.636, 3.348], [5.011, 4.117, 0.019], [1.03, 6.459, 9.387], [6.152, 6.412, 9.147], [4.546, 4.346, 7.238], [3.007, 2.613, 8.756], [2.595, 8.283, 9.824], [4.702, 8.313, 8.416], [0.615, 7.741, 1.425], [8.311, 9.518, 1.537], [2.851, 6.057, 5.638], [0.54, 9.558, 6.187], [6.889, 8.787, 9.507]], "Si": [[4.144, 2.553, 0.09], [6.989, 9.13, 2.824], [2.786, 8.832, 4.439], [8.708, 3.807, 1.129], [4.915, 5.274, 8.632], [9.625, 8.117, 6.572], [1.763, 0.522, 2.277], [9.337, 6.756, 9.04], [9.398, 6.62, 2.017], [9.838, 3.964, 8.253], [0.913, 4.251, 3.256], [6.444, 2.38, 2.953], [9.167, 0.104, 5.237], [4.782, 8.174, 5.251], [2.109, 1.148, 8.621], [9.872, 9.06, 2.46], [6.959, 5.183, 5.21], [2.976, 3.603, 7.378], [4.547, 9.721, 7.397], [5.116, 0.546, 2.624], [2.847, 9.943, 0.415], [7.902, 9.426, 8.287], [1.326, 5.484, 5.996], [9.369, 2.009, 3.17], [5.078, 0.597, 0.355], [7.303, 2.362, 5.075]]}}, "run_times": ["melt and quenches on learned NEPs in LAMMPS, and an anneal on PET-MAD-S 1.6, 6 runs (118 to 123 atoms): 6,238 to 6,850 s each on 4 vCPUs (AMD EPYC).", "r²SCAN+rVV10 relaxation in VASP, 5 runs (118 to 123 atoms): 349 to 956 s each on 16 vCPUs (AMD EPYC, Intel Xeon).", "r²SCAN response to a field in VASP, 3 runs (118 to 123 atoms): 480 to 1,292 s each on 16 vCPUs (Intel Xeon).", "r²SCAN+rVV10 force constants in VASP, 3 runs (118 to 123 atoms): 428 to 759 s each on 16 vCPUs (AMD EPYC, Intel Xeon).", "r²SCAN+rVV10 elastic constants in VASP, 5 runs (118 to 123 atoms): 488 to 995 s each on 16 vCPUs (AMD EPYC, Intel Xeon).", "HSE06 levels in VASP, 3 runs (118 to 123 atoms): 53 to 98 s each on 16 vCPUs (AMD EPYC, Intel Xeon).", "r²SCAN optical spectrum in VASP, 3 runs (118 to 123 atoms): 235 to 416 s each on 16 vCPUs (AMD EPYC, Intel Xeon)."]}